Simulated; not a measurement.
{"film": "amorphous In–Ga–Zn oxide (In:Ga:Zn = 1:3:6)", "defect": "one added H", "series": "Added H atoms in amorphous In–Ga–Zn oxide (In:Ga:Zn = 1:3:6), from site to site", "method": "Plane-wave PAW DFT in our DFT code, at the one k-point (¼, ¼, ¼) and at the film's own fixed lattice. r²SCAN found the structures, with the middle of a smooth cutoff at 330 eV in the searches and then at 540 eV. HSE06, DD-PBE0 and HISS are single points at those structures, at 510 eV. DD-PBE0 has 1/ε∞ = 0.288 of exact exchange, by the film's calculated ε∞, and HISS is a double range-separated hybrid. An even number of electrons was relaxed without spin, and then tested for a lower magnetic state in r²SCAN, but in the hybrids only at saddles with a narrow gap. \"HSE06, relaxed\" is no single point, but has each structure converged again in HSE06. At each charge DFT relaxed starting structures about the site, and for a full shell that stayed there a learned potential proposed more. The lowest form at the site was taken, which needn't be the lowest in the cell. Where hops were searched, it then settled, step by step, into any lower minimum that it reaches with its electrons kept, either over less than 0.2 eV or, if that minimum is no hop away, by a way no higher than its lowest hop. Values are for the settled form unless they say otherwise. H was searched throughout one sphere, of radius 3.5 Å about an O, so its forms lie at different places. At +1 it's a hydroxyl. At −1 it was searched as H⁻ on metal, and separately as a hydroxyl beside two electrons that metals trap within 4.2 Å of the H, and a level takes the lower of those in each method unless it says otherwise. That second search mostly began by drawing two metals together as the O between them made way. It had no learned potential, hops or settling, so how fast its form arises is unknown, and charge 0 wasn't started from it. A formation energy has the Fermi level at the conduction edge, counts O from ½O₂ and H from ½H₂ at rest, and has Kumagai and Oba's correction for a charge's images. A level (q/q′) is the Fermi level at which those charges tie. Levels are counted from the same method's conduction edge in the perfect cell, with its atoms at rest, so a negative one is in the gap and a positive one in the band. That edge is at Γ, from a 2×2×2 mesh. Electrons that spread over more than a quarter of the atoms are the band's, and give no value. Atoms' shares and charges, lengths and harmonic wavenumbers are r²SCAN's. A free energy adds the ideal gas and three modes for each atom that comes or goes, and no other change in the film's vibrations or edges. To see whether the glass itself had relaxed, each full shell's form was undone, with any missing O put back in the best of up to 25 holes. A form one hop away wasn't, and may include such a gain. It's the end of one of the lowest few hops, and others may end lower. In, Ga and Zn count as bonded to O within 2.65, 2.35 and 2.5 Å, and to H within 2.45, 2.2 and 2.25. A bond to O is broken or made if it passes that by 0.15 Å on both sides. Coordinates are in Å from the O, the vacant site, the H or the middle of two H.", "film's_making": "The film is modelled by 8 cubic, periodic and stoichiometric cells of 154 atoms, with no surface and no hydrogen of their own. A learned potential cooled each from a melt, at 10 K/ps from 1,900 to 700 K, at no pressure. r²SCAN relaxed the cells to zero pressure, though a cube keeps a shear stress of about 1 GPa, and aged them: it put a vacancy (neutral, and +2) or a proton at each O, or a hydride beside each metal atom, relaxed, undid that and relaxed again, and kept any form that was over 0.04 eV lower with no O–O or metal–metal bond. A wider search can still find lower ones. A sputtered or ALD film isn't made so, and its structure may differ.", "known_errors": "At 34 sites r²SCAN's search was repeated with twice the effort and another seed. Of their 60 forms, 49 kept their energy within 0.05 eV. Seven came out lower, by up to 0.4 eV (about 30% of r²SCAN's gap), and four higher, by up to 0.75. Forms in five compositions were relaxed again in cells eight times as large, in r²SCAN at the lower cutoff and with no new search. Some bare vacancies then gave their electrons to the band, and fell by 0.4 to 1.5 eV (30% of r²SCAN's gap or more), so the small cell can hold forms that a film wouldn't. They were all three neutral ones whose filled level lay within 0.3 eV of the conduction edge, three of 13 from there to 0.7, and seven of nine at +1 within 0.6, but none of 13 deeper forms. With electrons kept at the defect, 39 levels moved by 0.05 eV (root mean square; 4% of that gap), and 81 formation energies by 0.06, but 20 others, in which more than five atoms move over 0.5 Å, by 0.18 (15%). At the same structures, 16 r²SCAN levels differed in VASP by 0.04 eV, and 40 formation energies by 0.07 (root mean squares; 3 and 5% of the gap). From each method's conduction edge, 29 levels lay on average 0.57 eV higher in r²SCAN than in the RPA with G₀W₀'s edge, and 0.40 higher in HSE06 (19 and 14% of G₀W₀'s gap). DD-PBE0's and HISS's differed from the RPA's by 2 and 5% of it (root mean squares), though their gaps are 17% wider. Those tests were made before the hydroxyl was searched at −1. With about twice the starts its energy stayed within 0.05 eV at 17 of 24 sites, fell at six, by up to 0.3 eV (about 25% of r²SCAN's gap), and rose at one, by 0.4. A site then also starts from the whole cell's other minima, which lowered about one in eight, by a median of 0.3 eV and up to 1.2. Others may be missed by as much. In cells eight times as large, 20 forms with two electrons trapped beside one H were relaxed again too. Five of the nine whose filled level lay over r²SCAN's conduction edge or within 0.3 eV of it gave them to the band, but none of 11 deeper ones. With their electrons kept, their levels moved by 0.05 eV (root mean square; 3% of r²SCAN's gap). With the hydroxyl, 13 r²SCAN levels differed in VASP by 0.02 eV (2% of the gap), and 11 lay on average 0.57 eV over the RPA's, HSE06's 0.36 over, DD-PBE0's 0.04 under and HISS's 0.06 over (19, 12, 1 and 2% of G₀W₀'s gap). The correction for images puts its whole charge at the H, which by a model of two point charges lowers its level by about 0.02 eV.", "lab_check": "We found no measured thermodynamic level or formation energy of this defect in an amorphous film, so those and their trends with composition are unchecked. r²SCAN and HSE06 make H a shallow donor in crystalline ZnO, In₂O₃ and β-Ga₂O₃, as H or muonium is observed to be, while DD-PBE0 and HISS put its (+1/−1) level 0.3 eV under β-Ga₂O₃'s conduction edge. In dense amorphous InGaZnO₄ each method makes the lowest H⁺ stabler than the lowest H⁻ up to the conduction edge, in all eight cells, and in HSE06 no neutral atom was stable at any of 58 sites, as measured carriers and muons imply. A hydroxyl beside two trapped electrons, which was searched after that check, is stabler than the cell's lowest H⁺ at the edge in one of them in DD-PBE0 and HISS, and in none in r²SCAN or HSE06. With no bar set, H⁻'s filled level there (at the 50 or so sites where it stood out from the valence band) was on average 27% shallower in HSE06 than a measured state that grows with H but may be OH's, and 3 to 6% deeper in HISS and DD-PBE0. Five of hydrogen's harmonic wavenumbers in crystalline ZnO and In₂O₃ were 5.3% from measured ones in r²SCAN (root mean square, with the stretches' anharmonicity taken out), which just misses our bar of 5%. HSE06's gap of amorphous InGaZnO₄ is 21% under measured ones, and DD-PBE0's and HISS's are 8 to 9% over.", "cell": {"atoms": "In7 Ga21 Zn42 O84", "side_Å": 12.47, "film's_density_g/cm³": 5.44}, "site": "cell 4, site 108, an O that was chosen at random, apart from its cell's others, but its defect then led to a lower form of the cell, in which it needn't be a typical one", "cell's_gap_eV": {"r²SCAN": 1.45, "HSE06": 2.63, "DD-PBE0": 3.71, "HISS": 3.52, "HSE06, relaxed": 2.72}, "calculated_static_permittivity_in_the_correction": 11.7, "charges": [{"charge": "+1", "starting_structures": "56, of which 14 went to another place or bonding", "hydrogen_is": "a hydroxyl", "hydrogen": [{"nearest_O_Å": 1.028, "next_O_Å": 1.52, "between_those_O_Å": 2.54, "nearest_O's_metals": "Zn at 2.04 Å (5 O), Zn at 2.09 Å (4 O), In at 2.15 Å (6 O)", "Bader_charge_e": 0.64}], "from_the_chosen_site_Å": 3.22, "film's_change": {"furthest_move": "Zn by 2.15 Å", "move_over_0.5_Å": "2 Zn and 2 O", "bonds_broken": "4 Zn–O", "bonds_made": "2 Zn–O"}, "atoms_within_3.5_Å_xyz": "H 0.00 0.00 0.00; O 0.89 0.41 0.30; O -1.20 -0.66 -0.66; Zn 1.97 -1.22 1.04; Zn 0.99 1.11 2.21; In 2.18 0.77 -1.38; Zn -0.74 -0.88 -2.45; O 0.46 -2.36 1.40; Ga -2.77 0.09 -0.20; O -2.25 1.81 0.44; Zn -0.86 2.75 -0.50; O -0.51 0.07 2.92; O 0.87 2.51 -1.47; O 1.25 -0.99 -2.76; Zn -1.91 1.28 2.33; O 3.23 -0.88 -0.41; Ga -0.37 -1.74 2.94", "H's_wavenumbers_cm⁻¹": [2503, 1249, 1096], "formation_energy_eV": {"r²SCAN": -1.07, "HSE06": -0.87, "DD-PBE0": -0.39, "HISS": -0.42, "HSE06, relaxed": -0.83}, "of_which_the_images'_correction_in_r²SCAN_eV": 0.13, "to_add_for_a_free_energy_eV": {"for its H, against 0.05 bar of H₂": {"100 °C": 0.42}}}, {"charge": "0", "searched_without": "any start from the hydroxyl beside trapped electrons, which with one electron may be a form too, and the lowest", "starting_structures": "2, of which 1 trapped their charge elsewhere in the film and 1 gave electrons to the conduction band", "no_form": "r²SCAN found none here, and the hybrids weren't tried."}, {"charge": "−1", "searched_as": "H⁻ on metal", "starting_structures": "45, of which 13 went to another place or bonding and 5 gave electrons to the conduction band", "hydrogen_is": "H on metal", "hydrogen": [{"nearest_O_Å": 2.534, "its_metals": "Ga at 1.60 Å (3 O), Zn at 1.96 Å (4 O), Zn at 2.06 Å (4 O)", "Bader_charge_e": -0.44}], "from_the_chosen_site_Å": 2.87, "film's_change": {"furthest_move": "O by 1.24 Å", "move_over_0.5_Å": "1 O and 1 Ga", "bonds_broken": "1 Ga–O"}, "atoms_within_3.5_Å_xyz": "H 0.00 0.00 0.00; Ga 0.92 -1.27 0.31; Zn 0.36 1.59 -1.09; Zn -1.39 0.97 1.16; O -0.09 0.27 -2.52; O -2.44 -0.68 0.70; O -1.00 2.48 0.01; O 2.17 -0.66 1.50; O 0.01 -2.29 1.65; O 1.55 -2.19 -1.13; O -0.17 1.09 2.73; O -1.31 -2.28 -1.53; O 2.26 1.95 -0.64; Zn 0.24 -1.75 -2.66; Zn 3.17 0.66 0.50; Zn -2.88 -1.23 -1.16; Zn -1.95 -2.19 1.83", "H's_wavenumbers_cm⁻¹": [1754, 816, 678], "formation_energy_eV": {"r²SCAN": 0.18, "HSE06": -0.02, "DD-PBE0": -0.49, "HISS": -0.45, "HSE06, relaxed": -0.04}, "of_which_the_images'_correction_in_r²SCAN_eV": 0.14, "to_add_for_a_free_energy_eV": {"for its H, against 0.05 bar of H₂": {"100 °C": 0.32}}}, {"charge": "−1", "searched_as": "a hydroxyl beside two trapped electrons", "starting_structures": "98, of which 19 gave electrons to the conduction band, 17 went to another place or bonding and 2 trapped their charge elsewhere in the film", "hydrogen_is": "a hydroxyl", "hydrogen": [{"nearest_O_Å": 0.981, "next_O_Å": 1.87, "between_those_O_Å": 2.77, "nearest_O's_metals": "Ga at 1.89 Å (4 O), Zn at 1.99 Å (4 O), Zn at 2.12 Å (5 O)", "Bader_charge_e": 0.61}], "trapped_electrons": {"of_the_highest_filled_level": "Zn with 3 O has 16% (and gains 0.51 e), Zn with 3 O has 15% (and gains 0.40 e), Zn with 3 O has 11% (and gains 0.28 e)", "closest_of_those_metals": "Zn–Zn at 2.50 Å, against 3.12 in the perfect film"}, "from_the_chosen_site_Å": 3.04, "film's_change": {"furthest_move": "O by 2.28 Å", "move_over_0.5_Å": "2 O and 1 Ga", "bonds_broken": "1 Ga–O and 3 Zn–O", "bonds_made": "1 Ga–O and 1 Zn–O"}, "atoms_within_3.5_Å_xyz": "H 0.00 0.00 0.00; O 0.57 0.49 0.63; O -0.51 -1.62 -0.80; Ga 1.84 -0.86 1.01; O 0.77 0.79 -1.99; Zn -2.22 -0.73 -0.33; Zn 1.22 2.15 -0.52; Zn -0.35 1.76 1.86; Zn 1.09 -1.23 -2.06; O 2.40 -1.65 -0.52; O 0.77 -1.75 2.28; Zn -1.27 -1.48 2.30; O -2.42 0.50 -1.82; Zn -0.92 1.40 -2.63; O -0.02 3.20 0.61; Ga -0.70 -3.29 -0.10", "H's_wavenumbers_cm⁻¹": [3412, 1069, 732], "trapped_electrons'_Kohn–Sham_level_eV": {"r²SCAN": -0.65, "HSE06": -1.34, "DD-PBE0": -2.29, "HISS": -1.9, "HSE06, relaxed": -1.29}, "formation_energy_eV": {"r²SCAN": 0.28, "HSE06": 0.04, "DD-PBE0": -0.4, "HISS": -0.24, "HSE06, relaxed": 0.01}, "of_which_the_images'_correction_in_r²SCAN_eV": 0.13, "relaxed_at_+1,_in_r²SCAN_at_the_lower_cutoff": {"over_the_form_given_at_+1_eV": 1.86, "film's_furthest_atom_from_its_first_place_Å": 2.15}}], "level_(+1/−1)_from_the_conduction_edge_eV": {"r²SCAN": 0.63, "HSE06": 0.42, "DD-PBE0": -0.05, "HISS": -0.01, "HSE06, relaxed": 0.39}, "that_level_with_each_form_at_−1_eV": {"searched as H⁻ on metal": {"r²SCAN": 0.63, "HSE06": 0.42, "DD-PBE0": -0.05, "HISS": -0.01, "HSE06, relaxed": 0.39}, "searched as a hydroxyl beside two trapped electrons": {"r²SCAN": 0.68, "HSE06": 0.45, "DD-PBE0": -0.01, "HISS": 0.09, "HSE06, relaxed": 0.42}}, "stable_charge_at_the_conduction_edge,_before_any_hop": {"r²SCAN": "+1", "HSE06": "+1", "DD-PBE0": "−1", "HISS": "−1", "HSE06, relaxed": "+1"}, "those_methods_agree_on_it": false, "notes": ["Adding this defect and undoing it lowered the cell by 0.12 eV in r²SCAN, so the search began again from the lower cell, in which the chosen O may have moved, and all values are counted from that.", "At charge +1, the film doesn't go back once the defect is undone, but in r²SCAN stays 0.37 eV over where it began.", "In the second form at −1, a start whose charge was trapped further off, and so doesn't count as this defect's, lay 0.2 eV lower in the search.", "In the second form at −1, the film doesn't go back once the defect is undone, but in r²SCAN stays 1.50 eV over where it began."], "note_on_the_runs": "A run of rough relaxations has up to four, with the time of all and the steps of the longest.", "run_times": ["rough r²SCAN relaxations of a search, in our DFT code, 65 runs (154 to 155 atoms): 46 to 490 s each on 8 vCPUs (AMD EPYC, Intel Xeon).", "relaxations with a learned potential, and not DFT, 4 runs (155 atoms): 5 to 7 s each on one shared H100.", "r²SCAN relaxation and single point, in our DFT code, 6 runs (154 to 155 atoms): 130 to 660 s each on 8 vCPUs (AMD EPYC, Intel Xeon).", "single points in HSE06, DD-PBE0, HISS, with the search for lower states, in our DFT code, 3 runs (154 to 155 atoms): 35 to 39 s each on one H200.", "HSE06 relaxation and single point, in our DFT code, 3 runs (154 to 155 atoms): 18 to 19 s each on one H200.", "r²SCAN force constants by finite differences, in our DFT code, 3 runs (155 atoms): 123 to 1,545 s each on 8 vCPUs (AMD EPYC, Intel Xeon).", "the molecule H₂ in each method, in our DFT code (2 atoms): 46 s on one H200.", "rough r²SCAN relaxations of a search, in our DFT code, 27 runs (154 to 155 atoms): 97 to 1,362 s each on 4 vCPUs (AMD EPYC, Intel Xeon).", "single points in HSE06, DD-PBE0, HISS, with the search for lower states, in our DFT code (155 atoms): 50 s on one H100.", "HSE06 relaxation and single point, in our DFT code (155 atoms): 23 s on one H100.", "single points in r²SCAN, HSE06, DD-PBE0, HISS, with the search for lower states, in our DFT code (154 atoms): 101 s on one H200.", "single points in HSE06, with the search for lower states, in our DFT code (154 atoms): 30 s on one H200.", "r²SCAN relaxation and single point, in our DFT code (154 atoms): 20 s on one H200."]}